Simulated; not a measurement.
{"formula": "Na3Sc3CrSe8", "space_group": "R-3m", "property": "electric field gradients and quadrupole couplings", "method": {"name": "r²SCAN", "program": "dft", "known_error": "In our tests on 74 crystals, none a known magnet or with a U, 83 quadrupole couplings lay typically 10% from the measured ones, but small ones can be far off, and in four salts with nearly degenerate d orbitals Fe's Mössbauer splittings were mostly 1.6 to 3 times too large."}, "notes": ["The gradients are for atoms at rest. Vzz is the tensor's principal value of largest size. A coupling is the size of eQVzz/h, for the isotope's tabulated quadrupole moment Q (Stone, IAEA, INDC(NDS)-0833, 2021). A site's number counts its element's sites in the structure's order.", "The gradients are those of the magnetic state, whose order, uneven filling of the orbitals or slight distortion can give a site a gradient or an asymmetry that the structure's symmetry forbids. Where it makes a site's atoms differ, the largest is given. An NQR line leaves out the hyperfine field of that order, which would split it.", "The remaining notes are on the crystal's structure and ground state.", "Without a U, r²SCAN can turn an insulating sulfide or selenide with moments into a metal, as r²SCAN did GaV₄S₈ in our tests, though most such metals had no gap in HSE06 either.", "r²SCAN can give a metal moments that are too large, or that the real one lacks, and can choose the wrong order."], "caution": "Some of these results are doubtful; see the notes after them.", "values": {"sites": {"Na": {"Vzz_1e21_V_per_m2": -0.4, "asymmetry": 0.14, "Vzz_axis": "at 54° to its shortest bond (to Se)", "isotope": "23Na", "quadrupole_coupling_size_MHz": 0.997, "highest_NQR_line_MHz": 0.5}, "Sc": {"Vzz_1e21_V_per_m2": 0.61, "asymmetry": 0.47, "isotope": "45Sc", "quadrupole_coupling_size_MHz": 3.24, "highest_NQR_line_MHz": 0.679}, "Cr": {"Vzz_1e21_V_per_m2": -1.68, "asymmetry": 0.0, "isotope": "53Cr", "quadrupole_coupling_size_MHz": 6.09, "highest_NQR_line_MHz": 3.04}, "Se1": {"Vzz_1e21_V_per_m2": -2.72, "asymmetry": 0.0}, "Se2": {"Vzz_1e21_V_per_m2": 10.4, "asymmetry": 0.55}}}, "structure": {"cell": {"a": 7.615, "c": 21.247}, "sites": [["Na", "9d", 0.5, 0, 0.5], ["Sc", "9e", 0.5, 0, 0], ["Cr", "3a", 0, 0, 0], ["Se", "6c", 0, 0, 0.2597], ["Se", "18h", 0.1601, 0.8399, 0.0705]], "relaxed_in": "r²SCAN", "starting_structure": "a calculated one from the Alexandria database"}, "ground_state": {"method": "r²SCAN", "program": "dft", "energy_above_hull_meV_per_atom": 50, "magnetic_order": "antiferromagnetic", "kind_of_order_is_decided_in_this_method": false}, "notes_on_the_results": {"notes": ["Among the atoms of Na, Vzz lies along 3 different directions.", "At Sc, Cr, Se1 and Se2, a coarser mesh of k-points may change the gradient by up to a quarter, or by 0.04 × 10²¹ V/m² where it is small.", "The remaining notes are on the crystal's structure and ground state.", "The magnetic order is undecided, since the lowest states are too close to rank with confidence.", "The ground state's Fermi level lies about 0.4 eV below a gap of about 1.4 eV, with 2 holes between them for every 30 atoms."]}, "run_times": {"this_property": ["r²SCAN single point with electric field gradients, 2 runs (30 atoms, spin-polarised): 56 s (100 k-points) and 79 s (196 k-points) on 16 vCPUs (Intel Xeon)."]}}